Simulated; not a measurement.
{"material": "TiN(001) on Sr-ended SrVO₃(001) (cubic perovskite structure)", "family": "metal films on ceramics with which they would react", "design": {"metal": "TiN(001)", "substrate": "SrVO3(001):Sr"}, "interface": "TiN(001) on Sr-ended SrVO₃(001) (cubic perovskite structure)", "metal_structure": "rock salt", "model": "A clean film on a clean face, at 0 K. It is strained to a common cell with at least six of its atoms to a layer, and never to a smaller one or a multiple of that, even where the two lattices match, so it usually meets the face at many different sites. The work of adhesion is the work to part them, or twice the metal's surface energy if that is less. The contact angle follows from it by the Young–Dupré equation.", "method": "r²SCAN+rVV10 with PAW at 450 eV, in the DFT code. The learned potential PET-MAD searched for the face's reconstruction and the film's placing, and DFT relaxed the lowest that it found, with the ceramic's lower half held and the film's outer layers rigid. There is no dipole correction. Each material's crystal and surface energy, and an insulator's band edges, were calculated once beforehand, and aren't among this design's timed runs.", "check_against_measurements": {"summary": "This method failed its check. On 45 pairs that would react, changes in the work of adhesion were 1.3 J/m² from those of liquid drops, mostly read at second hand, where 0.45 was allowed and predicting none gives 0.94. Under half of the large changes had the right sign. The drops' works were divided by 0.78, for temperature. A real drop lies on the products of its reaction, while this film lies on the unreacted crystal. The angle was not scored, and the height and any barrier are unchecked.", "properties": {}}, "warnings": ["This face's ending names its highest atoms, or an ionic crystal's highest cation, which needn't make up its whole outer plane.", "The film is perfectly ordered, and none of its elements is let gather at a face. Its contact angle is only formal."], "caution": "Some of these results are doubtful; see the notes after them.", "work_of_adhesion_J_per_m2": 0.81, "work_to_part_J_per_m2": 0.81, "work_to_part_before_sides_relax_J_per_m2": 1.99, "work_to_part_by_PET_MAD_J_per_m2": 0.54, "given_back_as_sides_relax_J_per_m2": {"film": 0.58, "ceramic": 0.6}, "contact_angle_degrees": 123, "metal_surface_energy_J_per_m2": 1.78, "ceramic_surface_energy_mean_of_both_faces_J_per_m2": 1.51, "first_layer_above_highest_ceramic_atom_angstrom": 2.22, "first_layer_to_nearest_ceramic_atom": {"N–Sr": {"least_angstrom": 2.87, "mean_angstrom": 3.23, "film_atoms": 8, "film_atoms_near_the_least": 4, "near_means_within_angstrom": 0.35}, "N–O": {"least_angstrom": 2.86, "mean_angstrom": 2.98, "film_atoms": 8, "film_atoms_near_the_least": 8, "near_means_within_angstrom": 0.35}, "N–V": {"least_angstrom": 4.77, "mean_angstrom": 4.99, "film_atoms": 8, "film_atoms_near_the_least": 6, "near_means_within_angstrom": 0.35}, "Ti–Sr": {"least_angstrom": 3.24, "mean_angstrom": 3.39, "film_atoms": 8, "film_atoms_near_the_least": 8, "near_means_within_angstrom": 0.35}, "Ti–O": {"least_angstrom": 1.85, "mean_angstrom": 3.02, "film_atoms": 8, "film_atoms_near_the_least": 2, "near_means_within_angstrom": 0.35}, "Ti–V": {"least_angstrom": 4.52, "mean_angstrom": 4.98, "film_atoms": 8, "film_atoms_near_the_least": 2, "near_means_within_angstrom": 0.35}}, "in_the_top_angstrom_of_a_cell_of_the_bare_face": "1 O and 1 Sr", "area_angstrom2": 72.9, "film_principal_strains": [0.0103, 0.0103], "angle_as_laid_between_film_shortest_in_plane_bond_and_face_shortest_repeat_degrees": 26.6, "k_mesh": [3, 3, 1], "crystals": ["SrVO₃ is indexed in Pm-3m, with a = 3.818 Å, as DFT relaxed it. It started from the Crystallography Open Database's entry 1512117, which PET-MAD relaxed first."], "structure_relaxed_by_PET_MAD": {"cell_angstrom": [[3.818, 7.636, 0.0], [-7.636, 3.818, 0.0], [0.0, 0.0, 29.773]], "elements": ["Sr", "Sr", "Sr", "Sr", "Sr", "O", "O", "O", "O", "O", "V", "V", "V", "V", "V", "O", "O", "O", "O", "O", "O", "O", "O", "O", "O", "Sr", "Sr", "Sr", "Sr", "Sr", "O", "O", "O", "O", "O", "V", "V", "V", "V", "V", "O", "O", "O", "O", "O", "O", "O", "O", "O", "O", "Sr", "Sr", "Sr", "Sr", "Sr", "O", "O", "O", "O", "O", "V", "V", "V", "V", "V", "O", "O", "O", "O", "O", "O", "O", "O", "O", "O", "Ti", "Ti", "Ti", "Ti", "Ti", "Ti", "Ti", "Ti", "N", "N", "N", "N", "N", "N", "N", "N", "Ti", "Ti", "Ti", "Ti", "Ti", "Ti", "Ti", "Ti", "N", "N", "N", "N", "N", "N", "N", "N", "Ti", "Ti", "Ti", "Ti", "Ti", "Ti", "Ti", "Ti", "N", "N", "N", "N", "N", "N", "N", "N", "Ti", "Ti", "Ti", "Ti", "Ti", "Ti", "Ti", "Ti", "N", "N", "N", "N", "N", "N", "N", "N"], "positions_angstrom": [[-3.752, 3.894, 14.98], [-3.824, 7.697, 14.996], [-3.818, 11.454, 14.968], [-0.001, 3.756, 14.993], [-0.072, 7.559, 14.978], [-1.859, 1.874, 15.066], [-1.912, 5.727, 15.051], [-1.953, 9.582, 15.064], [-5.462, 5.941, 15.727], [1.624, 5.514, 15.73], [-1.928, 1.897, 13.234], [-1.912, 5.727, 13.188], [-1.895, 9.557, 13.233], [-5.705, 5.743, 13.014], [1.883, 5.711, 13.014], [-0.0, 9.544, 13.2], [-3.844, 5.747, 13.187], [-3.879, 9.564, 13.246], [0.061, 1.891, 13.245], [0.023, 5.708, 13.189], [-1.919, 3.805, 13.169], [-1.903, 7.649, 13.169], [-5.702, 3.882, 13.253], [-5.727, 7.637, 13.227], [1.883, 7.572, 13.257], [-3.791, 3.781, 11.192], [-3.751, 7.643, 11.175], [-0.002, -0.0, 11.178], [-0.07, 3.81, 11.175], [-0.03, 7.672, 11.192], [-1.89, 1.875, 11.278], [-1.91, 5.727, 11.255], [-1.929, 9.578, 11.277], [-5.731, 5.736, 11.246], [1.912, 5.72, 11.246], [-1.909, 1.909, 9.314], [-1.909, 5.727, 9.314], [-1.909, 9.545, 9.314], [-5.727, 5.727, 9.314], [1.909, 5.727, 9.314], [-3.818, 1.909, 9.314], [-3.818, 5.727, 9.314], [-3.818, 9.545, 9.314], [0.0, 1.909, 9.314], [0.0, 5.727, 9.314], [-1.909, 3.818, 9.314], [-1.909, 7.636, 9.314], [-5.727, 3.818, 9.314], [1.909, 3.818, 9.314], [1.909, 7.636, 9.314], [-3.815, 3.817, 7.322], [-3.815, 7.635, 7.322], [-7.633, 3.817, 7.322], [0.003, 3.817, 7.322], [0.003, 7.635, 7.322], [-1.907, 1.906, 7.396], [-1.907, 5.724, 7.396], [-1.907, 9.542, 7.396], [-5.725, 5.724, 7.396], [1.91, 5.724, 7.396], [-1.907, 1.912, 5.61], [-1.907, 5.73, 5.61], [-1.907, 9.548, 5.61], [-5.725, 5.73, 5.61], [1.911, 5.73, 5.61], [-3.812, 1.912, 5.5], [-3.812, 5.73, 5.5], [-3.812, 9.548, 5.5], [0.006, 1.912, 5.5], [0.006, 5.73, 5.5], [-1.897, 3.811, 5.5], [-1.897, 7.629, 5.5], [-5.715, 3.811, 5.5], [-5.715, 7.629, 5.5], [1.92, 7.629, 5.5], [-0.497, 10.936, 18.157], [0.468, 8.146, 18.158], [-4.375, 12.915, 18.095], [-3.29, 9.987, 18.098], [-2.374, 7.13, 18.092], [2.347, 11.952, 18.09], [-6.118, 9.175, 17.573], [-1.544, 13.728, 17.573], [1.388, 10.041, 17.95], [-5.234, 11.026, 17.881], [-2.431, 11.876, 17.878], [-1.416, 9.045, 17.952], [-0.477, 6.244, 17.881], [-3.404, 14.799, 17.792], [-4.257, 8.106, 17.796], [0.45, 12.844, 17.879], [0.417, 12.907, 20.055], [1.433, 10.042, 20.097], [-3.309, 14.818, 20.019], [-2.409, 11.97, 20.056], [-1.466, 9.042, 20.098], [-0.449, 6.176, 20.055], [-5.259, 10.935, 20.058], [-4.358, 8.084, 20.023], [-0.503, 10.974, 20.089], [0.473, 8.109, 20.089], [-4.31, 12.895, 20.052], [-3.354, 10.007, 20.054], [-2.406, 7.143, 20.049], [2.376, 11.941, 20.048], [-6.203, 9.063, 19.974], [-1.459, 13.839, 19.972], [-0.491, 10.974, 22.161], [0.464, 8.111, 22.161], [-4.309, 12.883, 22.161], [-3.354, 10.02, 22.161], [-2.4, 7.157, 22.161], [2.372, 11.929, 22.161], [-6.218, 9.066, 22.161], [-1.445, 13.838, 22.161], [1.418, 10.02, 22.161], [-5.263, 10.974, 22.161], [-2.4, 11.929, 22.161], [-1.445, 9.066, 22.161], [-0.491, 6.202, 22.161], [-3.354, 14.792, 22.161], [-4.309, 8.111, 22.161], [0.464, 12.883, 22.161], [0.464, 12.883, 24.273], [1.418, 10.02, 24.273], [-3.354, 14.792, 24.273], [-2.4, 11.929, 24.273], [-1.445, 9.066, 24.273], [-0.491, 6.202, 24.273], [-5.263, 10.974, 24.273], [-4.309, 8.111, 24.273], [-0.491, 10.974, 24.273], [0.464, 8.111, 24.273], [-4.309, 12.883, 24.273], [-3.354, 10.02, 24.273], [-2.4, 7.157, 24.273], [2.372, 11.929, 24.273], [-6.218, 9.066, 24.273], [-1.445, 13.838, 24.273]]}, "structure_relaxed_by_DFT": {"cell_angstrom": [[3.818, 7.636, 0.0], [-7.636, 3.818, 0.0], [0.0, 0.0, 29.773]], "elements": ["Sr", "Sr", "Sr", "Sr", "Sr", "O", "O", "O", "O", "O", "V", "V", "V", "V", "V", "O", "O", "O", "O", "O", "O", "O", "O", "O", "O", "Sr", "Sr", "Sr", "Sr", "Sr", "O", "O", "O", "O", "O", "V", "V", "V", "V", "V", "O", "O", "O", "O", "O", "O", "O", "O", "O", "O", "Sr", "Sr", "Sr", "Sr", "Sr", "O", "O", "O", "O", "O", "V", "V", "V", "V", "V", "O", "O", "O", "O", "O", "O", "O", "O", "O", "O", "Ti", "Ti", "Ti", "Ti", "Ti", "Ti", "Ti", "Ti", "N", "N", "N", "N", "N", "N", "N", "N", "Ti", "Ti", "Ti", "Ti", "Ti", "Ti", "Ti", "Ti", "N", "N", "N", "N", "N", "N", "N", "N", "Ti", "Ti", "Ti", "Ti", "Ti", "Ti", "Ti", "Ti", "N", "N", "N", "N", "N", "N", "N", "N", "Ti", "Ti", "Ti", "Ti", "Ti", "Ti", "Ti", "Ti", "N", "N", "N", "N", "N", "N", "N", "N"], "positions_angstrom": [[-3.751, 3.876, 14.961], [-3.816, 7.692, 14.965], [-3.815, 11.456, 14.96], [-0.008, 3.759, 14.964], [-0.069, 7.575, 14.962], [-1.86, 1.879, 15.078], [-1.911, 5.726, 15.068], [-1.955, 9.574, 15.078], [-5.484, 5.919, 15.672], [1.65, 5.531, 15.676], [-1.925, 1.896, 13.219], [-1.91, 5.726, 13.186], [-1.895, 9.556, 13.221], [-5.703, 5.737, 13.023], [1.883, 5.716, 13.023], [-0.001, 9.544, 13.196], [-3.841, 5.74, 13.178], [-3.871, 9.564, 13.236], [0.051, 1.889, 13.232], [0.021, 5.713, 13.177], [-1.912, 3.81, 13.167], [-1.909, 7.644, 13.168], [-5.71, 3.866, 13.234], [-5.728, 7.635, 13.201], [1.891, 7.586, 13.235], [-3.791, 3.786, 11.187], [-3.761, 7.642, 11.177], [-0.0, -0.0, 11.182], [-0.058, 3.812, 11.177], [-0.028, 7.667, 11.187], [-1.896, 1.884, 11.262], [-1.91, 5.727, 11.247], [-1.923, 9.569, 11.262], [-5.73, 5.735, 11.243], [1.912, 5.718, 11.244], [-1.909, 1.909, 9.314], [-1.909, 5.727, 9.314], [-1.909, 9.545, 9.314], [-5.727, 5.727, 9.314], [1.909, 5.727, 9.314], [-3.818, 1.909, 9.314], [-3.818, 5.727, 9.314], [-3.818, 9.545, 9.314], [0.0, 1.909, 9.314], [0.0, 5.727, 9.314], [-1.909, 3.818, 9.314], [-1.909, 7.636, 9.314], [-5.727, 3.818, 9.314], [1.909, 3.818, 9.314], [1.909, 7.636, 9.314], [-3.815, 3.817, 7.322], [-3.815, 7.635, 7.322], [-7.633, 3.817, 7.322], [0.003, 3.817, 7.322], [0.003, 7.635, 7.322], [-1.907, 1.906, 7.396], [-1.907, 5.724, 7.396], [-1.907, 9.542, 7.396], [-5.725, 5.724, 7.396], [1.91, 5.724, 7.396], [-1.907, 1.912, 5.61], [-1.907, 5.73, 5.61], [-1.907, 9.548, 5.61], [-5.725, 5.73, 5.61], [1.911, 5.73, 5.61], [-3.812, 1.912, 5.5], [-3.812, 5.73, 5.5], [-3.812, 9.548, 5.5], [0.006, 1.912, 5.5], [0.006, 5.73, 5.5], [-1.897, 3.811, 5.5], [-1.897, 7.629, 5.5], [-5.715, 3.811, 5.5], [-5.715, 7.629, 5.5], [1.92, 7.629, 5.5], [-0.488, 10.932, 18.108], [0.461, 8.153, 18.11], [-4.394, 12.916, 18.05], [-3.268, 9.988, 18.053], [-2.381, 7.127, 18.044], [2.358, 11.96, 18.043], [-6.103, 9.193, 17.516], [-1.555, 13.71, 17.514], [1.39, 10.046, 17.932], [-5.232, 11.02, 17.87], [-2.43, 11.884, 17.868], [-1.416, 9.04, 17.934], [-0.468, 6.234, 17.867], [-3.394, 14.799, 17.776], [-4.265, 8.105, 17.777], [0.443, 12.852, 17.865], [0.402, 12.924, 20.022], [1.44, 10.045, 20.06], [-3.283, 14.832, 19.997], [-2.396, 11.992, 20.033], [-1.465, 9.042, 20.061], [-0.428, 6.162, 20.024], [-5.265, 10.913, 20.034], [-4.38, 8.07, 19.998], [-0.499, 10.975, 20.04], [0.474, 8.11, 20.041], [-4.309, 12.893, 20.006], [-3.352, 10.01, 20.007], [-2.4, 7.145, 20.001], [2.374, 11.941, 20.0], [-6.202, 9.067, 19.95], [-1.46, 13.835, 19.949], [-0.491, 10.974, 22.116], [0.463, 8.111, 22.116], [-4.309, 12.883, 22.116], [-3.354, 10.02, 22.116], [-2.4, 7.156, 22.116], [2.372, 11.929, 22.116], [-6.218, 9.065, 22.116], [-1.446, 13.838, 22.116], [1.418, 10.02, 22.116], [-5.263, 10.974, 22.116], [-2.4, 11.929, 22.116], [-1.446, 9.065, 22.116], [-0.491, 6.202, 22.116], [-3.354, 14.792, 22.116], [-4.309, 8.111, 22.116], [0.463, 12.883, 22.116], [0.463, 12.883, 24.229], [1.418, 10.02, 24.229], [-3.354, 14.792, 24.229], [-2.4, 11.929, 24.229], [-1.446, 9.065, 24.229], [-0.491, 6.202, 24.229], [-5.263, 10.974, 24.229], [-4.309, 8.111, 24.229], [-0.491, 10.974, 24.229], [0.463, 8.111, 24.229], [-4.309, 12.883, 24.229], [-3.354, 10.02, 24.229], [-2.4, 7.156, 24.229], [2.372, 11.929, 24.229], [-6.218, 9.065, 24.229], [-1.446, 13.838, 24.229]]}, "notes_on_the_results": {"known_limit": "There is no Hubbard U, and no spin unless the metal is a magnet, so the oxide's metal ions at the cut face may be poorly described. ", "warnings": ["This interface has reacted: the film has pulled 2 O out of place, breaking each one's shortest bond to the ceramic. So these works are not those of an intact interface.", "The ceramic's top, from which the height is taken, is at its highest O, and 0.62 Å above the bare face's. Of the atoms in its outer 1 Å, 2 of 5 O have risen by 0.62 Å. The rest have kept their heights within 0.1 Å.", "By PET-MAD's energies of known phases, these two would react, by 0.18 eV an atom. This is their contact before any new phase has grown."]}, "run_times": ["search of a film's placings with PET-MAD (139 atoms): 207 s on 16 vCPUs (AMD EPYC).", "r²SCAN+rVV10 relaxation of a slab, 5 runs (64 to 139 atoms): 60 to 603 s each on 16 vCPUs (Intel Xeon)."]}